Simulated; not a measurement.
{"step": "Ru(acac)3* + O* → Ru(CH3C(O)CHC(CH2)O)(acac)2* + OH*", "covered_by": "O*, 10 in the cell, or 5.9 a nm²", "abbreviations": {"acac": "acetylacetonate, C5H7O2"}, "face": "Ru(10-15)", "about": "Part of a network of reactions for the thermal atomic layer deposition of Ru on itself. The slab was cut from the crystal at rev-vdW-DF2's lattice (a = 2.711, c = 4.276 Å), and is 7.2 Å thick, with its lowest 50% of atoms held. It has narrow (0001) terraces, between steps of both close-packed sorts. In rev-vdW-DF2's tests of this slab with Cl, CO and an adatom, a finer k-mesh than the energies' moved an energy of adsorption by up to 0.01 eV (0.6%), a wider cell (where the site was the same) by 0.01 eV (0.6%), and more held layers by 0.13 eV (7.0%), where the percentages are of those energies' mean size.", "method": "Plane-wave PAW DFT in our DFT code. rev-vdW-DF2 made the structures and vibrations, from starts that learned potentials proposed, and r²SCAN+rVV10, optB88-vdW and RPBE are single points on those structures. optB88-vdW is close kin to rev-vdW-DF2, so their agreement shows little. RPBE has no dispersion, so it binds large fragments too weakly, to the slab and to each other. A star marks what is adsorbed. Energies are electronic, with no zero-point energy unless they say so. PET-MAD ran with D3 dispersion. The slab is Ru100, with its lowest 50 atoms held, in a cell of 1.69 nm² by 27.5 Å, with a dipole correction. Its k-mesh is 2×2 shifted for structures and 2×2 shifted for energies, which are extrapolated from a Gaussian smearing of 0.2 eV. Each energy had a search for lower electronic states. rev-vdW-DF2's also tested for a magnet, and the other methods have spin only where it found one. In a bond or a structure the slab's atoms are marked (s) and the layer's (l), and z is from the slab's highest atom under the layer alone. Atoms count as bonded within 1.22 times the sum of their covalent radii plus 0.1 Å, and hollows of different stacking aren't told apart. Wavenumbers are with the slab held still, so by the reduced mass the stretch of a bond to one of its atoms is too low, by up to about half where that atom is much the lighter. The layer is held still too, so the stretch of a heavy atom's bond to one of its light atoms can be several times too low. The layer's copies are spectators, and whatever the equation names is added to them. Every structure has that same count, which stay whole on the slab but are arranged anew, and its energy is taken against the layer alone, as its own search arranged it, which needn't be the lowest way. What is added can squeeze the spectators into the rest of a small cell, which can cost more than on a wide face at this coverage. Only a metal atom that is added, bare or in a complex, may bond to spectators, and not if one of its ligands is their like. Any other bond to one counts as another species, and so as another step. Whether such a layer would form, or last at a process's temperature, isn't tested here. Each reactant and product is at its lowest found, in a cell of its own with the whole layer. But Ru(acac)3* was sought by landing the free molecule, so a lower form may lie behind a barrier. A path may pass through such a form, and the values still count from the given one.", "the_layer_alone_in_rev-vdW-DF2": {"copies_by_their_bonds": {"O to 3 Ru": 8, "O to 2 Ru": 2}}, "search": "The learned potential PET-MAD began 18 scans and 40 guesses with the bonds half made, tried tops in 64 further arrangements of the spectators, and refined the lowest. DFT tried 3 of its lowest paths, and a lower one may exist. Moves between sites, of the spectators too, are taken to be faster than the step.", "known_errors": ["Against 15 barriers of small molecules on Ru, Rh, Ir and NiAl, derived from measurements (three are those of functionals that match molecular beams, one of them RPBE), the mean absolute error was 0.41 eV (46% of the mean size) in rev-vdW-DF2, 0.50 (55%) in r²SCAN+rVV10, 0.35 (39%) in optB88-vdW and 0.16 (18%) in RPBE. On average rev-vdW-DF2 put the 7 from the gas 0.56 eV (77%) too low, the 5 splittings on the surface 0.29 eV (31%) too low and the 3 recombinations 0.28 eV (22%) too high. In rev-vdW-DF2, 29 differences between them of over 0.2 eV (0.87 on average) were 58% off, and 86% had the right sign. So rev-vdW-DF2 missed our pass mark (0.2 eV and 25%, with differences under 50% off and 85% right in sign). RPBE met it. Trends between faces are barely tested. No measured case had a halogen, a precursor or a large ligand, or was on Mo or a silicide.", "In all 26 whole reactions that were checked against tabulated enthalpies (of metal halides, carbonyls and RuO₄), all four methods put the way from the gaseous precursor to the film too far uphill, by a mean 1.6 to 1.9 eV a molecule (47% to 57% of the mean size). Their spread doesn't show this error, and how it's shared among the steps is unknown.", "That check is of clean faces. Among spectators only two values were checked, water's binding among O on Ru and CO's barrier to burning among O on Rh (with 0.44 of a layer, against the measured 0.5), and the mean absolute error was 0.18 eV (20% of the mean size) in rev-vdW-DF2, 0.33 (37%) in r²SCAN+rVV10, 0.18 (21%) in optB88-vdW and 0.27 (30%) in RPBE. These are too few for a pass.", "A lower arrangement may exist. A fragment that is no step's reactant has seldom had such a start.", "Of 161 random states and tops on covered faces, a search twice as long from another seed found one lower by over 0.1 eV for 29 (18%), by 1.12 eV at most, and only a higher one for 25. It found one for 1 of the 2 that had none.", "In 14 random cases with no spin in the narrower cells, VASP's r²SCAN+rVV10 gave the saddles' heights over their two ends within 0.008 eV of this program's on average (1.0% of their mean size), and 0.04 eV at worst."], "outcome": "The top is a saddle that was converged on DFT's forces, with a negative curvature along its mode. DFT relaxations from its two sides gave the structures before and after it. Those could stop at 0.05 eV/Å, so either may be a shelf and no true minimum.", "top_above_the_reactants_eV": {"covered": {"rev-vdW-DF2": 1.06, "r²SCAN+rVV10": 1.09, "optB88-vdW": 1.19, "RPBE": 1.17, "range": "0.13 eV, 12% of their mean size (0.13 eV without RPBE)"}, "clean": {"rev-vdW-DF2": 1.2, "r²SCAN+rVV10": 1.06, "optB88-vdW": 1.44, "RPBE": 1.95}}, "rise_of_the_top_from_the_clean_face_eV": {"rev-vdW-DF2": 3.08, "r²SCAN+rVV10": 3.4, "optB88-vdW": 2.7, "RPBE": 3.1, "range": "0.70 eV, 23% of their mean size (0.70 eV without RPBE)", "signs": "agree"}, "rates": {"about": "By transition-state theory, at kT/h over the highest in free energy of the top and the two sides, with no tunnelling, diffusion or count of equivalent paths. Where two fragments meet, a constant is per site, and is to be multiplied by both coverages. The adsorbate's atoms vibrate harmonically on a rigid slab, with imaginary modes and those under 50 cm⁻¹ raised to that, which understates the entropy of what is loosely bound. They leave out the layer's own vibrations and the entropy of its arrangements. The products apart have no energy here, so no rise to them is counted.", "°C": [200, 300, 400], "forward": {"rev-vdW-DF2_zero_point_change_to_the_top_eV": -0.15, "rev-vdW-DF2_prefactor_over_the_top_at_300_°C_per_s": "2.7e+12", "log10_rate_constant_per_s": {"rev-vdW-DF2": [2.7, 4.4, 5.7], "r²SCAN+rVV10": [2.4, 4.2, 5.4], "optB88-vdW": [1.3, 3.3, 4.7], "RPBE": [1.5, 3.4, 4.8], "range": [1.4, 1.1, 1.0], "range_without_RPBE": [1.4, 1.1, 1.0]}}}, "in_rev-vdW-DF2": {"apart": {"Ru(acac)3*": "Ru to 2 Ru; O to 1 Ru (×5); C to 1 Ru (×2)", "O*": "O to 3 Ru"}, "along_the_path": {"before": {"eV_against_the_top_on_the_structures_mesh": -0.89, "parting_C25–H27_Å": 1.11, "forming_H27–O44_Å": 2.47, "bonded": "Ru to 3 Ru; O to 1 Ru (×4); C to 1 Ru (×2); O to 2 Ru"}, "top": {"eV_against_the_top_on_the_structures_mesh": 0.0, "parting_C25–H27_Å": 1.39, "forming_H27–O44_Å": 1.35, "bonded": "Ru to 3 Ru; O to 1 Ru (×5); C to 1 Ru (×3); O to 2 Ru"}, "after": {"eV_against_the_top_on_the_structures_mesh": -1.4, "parting_C25–H27_Å": 3.12, "forming_H27–O44_Å": 0.98, "bonded": "Ru to 3 Ru; O to 1 Ru (×5); C to 1 Ru (×3); O to 2 Ru"}}, "at_the_top": {"bonds_to_the_slab_Å": {"Ru1–Ru(s)": [2.63, 2.93, 3.14], "O15–Ru(s)": [2.16], "C20–Ru(s)": [2.21], "O21–Ru(s)": [2.05], "C22–Ru(s)": [2.2], "C25–Ru(s)": [2.44], "O29–Ru(s)": [2.27], "O35–Ru(s)": [2.08], "O43–Ru(s)": [2.15], "O44–Ru(s)": [2.0, 2.0]}, "own_bonds_Å": {"C2–C6": 1.5, "Ru1–O7": 2.04, "C6–O7": 1.28, "C6–C8": 1.41, "C8–C10": 1.4, "C10–C11": 1.5, "Ru1–O15": 2.04, "C10–O15": 1.31, "C16–C20": 1.51, "Ru1–O21": 2.04, "C20–O21": 1.38, "C20–C22": 1.45, "C22–C24": 1.44, "C24–C25": 1.5, "C25–H27": 1.39, "Ru1–O29": 2.09, "C24–O29": 1.31, "C30–C34": 1.5, "C34–O35": 1.27, "C34–C36": 1.42, "C36–C38": 1.38, "C38–C39": 1.5, "Ru1–O43": 2.08, "C38–O43": 1.34}, "bader_charge_e": -1.38, "bader_charges_e": {"Ru1": 1.14, "C2": 0.02, "C6": 0.74, "O7": -1.06, "C8": -0.03, "C10": 0.66, "C11": 0.02, "O15": -1.08, "C16": 0.04, "C20": 0.44, "O21": -0.99, "C22": -0.11, "C24": 0.68, "C25": -0.29, "O29": -1.08, "C30": -0.01, "C34": 0.81, "O35": -1.12, "C36": -0.0, "C38": 0.63, "C39": 0.02, "O43": -1.11, "O44": -0.88}, "work_function_eV": {"the_layer_alone": 5.87, "with_it": 4.17}, "wavenumbers_cm-1": "1567i 47 63 65 77 85 89 98 107 116 128 135 150 167 169 176 182 188 192 202 216 221 223 230 236 244 248 263 272 287 290 304 323 348 357 360 372 381 404 425 435 441 449 452 479 509 523 550 555 559 587 599 611 615 634 647 674 694 777 809 821 857 880 884 913 922 937 938 981 988 993 996 998 1008 1009 1011 1011 1016 1032 1107 1146 1166 1189 1216 1218 1252 1257 1313 1324 1335 1340 1343 1347 1348 1356 1358 1404 1405 1407 1409 1413 1417 1421 1422 1424 1429 1433 1435 1469 1490 1523 1548 2835 2899 2925 2935 2946 2956 2989 2992 2999 3000 3010 3011 3040 3044 3045 3056 3060 3076 3087 3108", "to_the_nearest_spectators_Å": ["H41–O(l) 2.25", "H33–O(l) 2.29", "H18–O(l) 2.33"], "structure_Å": "Ru1 0.00 0.00 1.29; C2 -0.20 0.63 5.54; H3 0.01 1.71 5.53; H4 0.32 0.18 6.39; H5 -1.29 0.52 5.66; C6 0.23 0.04 4.22; O7 -0.52 0.35 3.23; C8 1.37 -0.79 4.18; H9 1.82 -1.05 5.13; C10 2.00 -1.33 3.06; C11 3.16 -2.26 3.24; H12 3.07 -3.11 2.55; H13 3.20 -2.63 4.27; H14 4.11 -1.76 2.99; O15 1.65 -1.08 1.82; C16 1.50 3.66 2.83; H17 2.54 3.68 2.47; H18 1.14 4.69 2.91; H19 1.49 3.18 3.82; C20 0.66 2.84 1.89; O21 1.20 1.58 1.72; C22 -0.76 3.10 1.76; H23 -1.06 4.04 2.24; C24 -1.87 2.32 1.30; C25 -3.23 2.95 1.40; H26 -3.16 4.04 1.35; H27 -4.50 2.40 1.24; H28 -3.58 2.72 2.43; O29 -1.80 1.04 1.02; C30 0.73 -5.33 3.05; H31 0.70 -5.16 4.14; H32 1.76 -5.45 2.71; H33 0.20 -6.28 2.83; C34 0.05 -4.24 2.27; O35 0.41 -4.12 1.06; C36 -0.93 -3.43 2.90; H37 -1.25 -3.76 3.89; C38 -1.51 -2.28 2.42; C39 -2.56 -1.58 3.25; H40 -2.20 -1.45 4.28; H41 -3.46 -2.22 3.27; H42 -2.83 -0.62 2.82; O43 -1.14 -1.74 1.26; O44 -5.75 1.93 1.43; Ru(s) -0.38 0.26 -1.60; Ru(s) 1.57 1.41 -0.28; Ru(s) 2.62 -1.03 -0.11; Ru(s) 0.24 3.71 -0.10; Ru(s) -4.19 2.76 -0.84; Ru(s) -2.92 0.43 -0.86; Ru(s) -0.38 -4.31 -0.85; Ru(s) -1.68 -1.99 -0.81; Ru(s) -6.67 3.01 0.02; Ru(s) -5.43 0.58 -0.01; O(l) -3.88 -3.19 1.29; O(l) -0.84 -7.72 1.39; O(l) 0.59 5.48 0.78"}}, "notes": ["Some of the clean face's values are from a cell of another width."], "run_times": ["a search for a fragment's layers with the learned potential PET-MAD (140 atoms): 4,876 s on 16 vCPUs (AMD EPYC).", "anneals by molecular dynamics, and relaxations with a learned potential, and not DFT (110 atoms): 48 s on one shared H100.", "relaxations with a learned potential, and not DFT (110 atoms): 1 s on one shared H100.", "rev-vdW-DF2 relaxation of a slab in our DFT code, 5 runs (110 atoms): 116 to 309 s each on 16 vCPUs (AMD EPYC, Intel Xeon).", "rev-vdW-DF2 single point on a slab in our DFT code, with a search for lower electronic states, 4 runs (110 to 154 atoms): 84 to 1,349 s each on 16 vCPUs (AMD EPYC, Intel Xeon).", "a search for a fragment's poses with the learned potential PET-MAD (143 atoms): 3,993 s on 16 vCPUs (Intel Xeon).", "a search for a step's saddles with the learned potential PET-MAD, 2 runs (144 to 154 atoms): 1,814 to 1,952 s each on 16 vCPUs (AMD EPYC, Intel Xeon).", "a search for a fragment's poses among spectators with the learned potential PET-MAD (153 atoms): 2,736 s on 16 vCPUs (AMD EPYC).", "rev-vdW-DF2 search for a saddle and its ends in our DFT code, with the learned potential PET-MAD choosing the steps (154 atoms): 2,590 s on 16 vCPUs (AMD EPYC).", "r²SCAN+rVV10 single point on a slab in our DFT code, with a search for lower electronic states, 2 runs (110 to 154 atoms): 303 to 575 s each on 16 vCPUs (AMD EPYC, Intel Xeon).", "optB88-vdW single point on a slab in our DFT code, with a search for lower electronic states, 2 runs (110 to 154 atoms): 145 to 210 s each on 16 vCPUs (Intel Xeon).", "RPBE single point on a slab in our DFT code, with a search for lower electronic states, 2 runs (110 to 154 atoms): 81 to 164 s each on 16 vCPUs (AMD EPYC, Intel Xeon).", "rev-vdW-DF2 force constants of an adsorbate by finite differences in our DFT code, 8 runs (154 atoms): 1,147 to 2,246 s each on 16 vCPUs (AMD EPYC, Intel Xeon)."]}